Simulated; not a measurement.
{"formula": "Na2Cu2US4", "space_group": "C2/m", "property": "orbital make-up of the electronic states", "method": {"name": "r²SCAN, with Löwdin's projections of the states", "program": "our DFT code", "known_error": "In our tests on 61 crystals, our DFT code and VASP agreed within 0.05 eV on a centre and 1 point on a share nine times in ten, but another choice of orbitals often changes a share by 10 to 60% of itself, and typically moves a centre by 0.1 eV, or by 0.3 for an early metal's d and 0.7 for a metal's p."}, "notes": ["Our DFT code projects the states on free atoms' orbitals, made orthogonal by Löwdin's method, and our own script averages over energy, so counts and shares are approximate.", "A shell's centre is the mean energy of the middle 80% of its filled states, over all its element's atoms, and its marks are the means around their 10% and 90% points. Its count includes its share of the bonds, so a formally empty shell has one too.", "Energies are from the valence-band top, and states are counted down to −12 eV, or −17 for U 6d and S 3p. A shell may have gaps between its marks, so its centre is a mean and needn't be a level. Weight in a distant band can pull a mark far out, and the centre too.", "In reality the 5f states of U are much changed by spin–orbit coupling and by correlation, which are left out, so their figures are only a rough guide.", "The shares of the highest filled and the lowest empty state are means over any states that are degenerate with them. Those within 0.3 eV can differ, since a flatter band nearby can outweigh that state.", "The rest of the states lies in shells that aren't named, such as most elements' outer s, or in no orbital, as between the atoms. Most metals' empty p shells aren't projected on, so their neighbours' counts and shares take in part of that weight.", "The d shell of U is wide enough to take in part of the neighbours' states, so its weight in the filled states can be too high.", "The remaining notes are on the crystal's structure and ground state.", "A partly filled 5f shell has several states in r²SCAN, and a calculation can end in one that is up to 0.1 eV per atom above the lowest, with another gap and another ranking of the magnetic orders.", "The ground state's moments on uranium are the spins alone, without the orbital moments that spin–orbit coupling brings. The real moments on uranium, and their order, may be quite different, or they may vanish.", "r²SCAN puts the filled 5f levels of uranium too high and the empty ones too low, so the real gap may be much wider than r²SCAN's.", "With spin–orbit coupling a gap in r²SCAN is usually too narrow, so it needn't be nearer the real one than the gap without.", "r²SCAN can choose the wrong magnetic order, or give one to a crystal that really has none."], "caution": "The crystal's structure or ground state is in some doubt; see the notes after the results.", "values": {"filled_shells": {"Cu 3d": {"electrons_per_atom": 9.7, "centre_eV": -2.8, "lower_mark_eV": -4.6, "upper_mark_eV": -1.5}, "U 6d": {"electrons_per_atom": 2.5, "centre_eV": null, "lower_mark_eV": null, "upper_mark_eV": -2.0}, "U 5f": {"electrons_per_atom": 2.9, "centre_eV": -1.08, "lower_mark_eV": -3.5, "upper_mark_eV": -0.3}, "S 3p": {"electrons_per_atom": 4.8, "centre_eV": -3.92, "lower_mark_eV": -5.6, "upper_mark_eV": -1.6}}, "shares_within_0.3_eV_of_the_valence_band_top_percent": {"U 5f": 80, "S 3p": 12, "U 6d": 4, "Cu 3d": 2, "the rest": 2}, "shares_within_0.3_eV_of_the_conduction_band_bottom_percent": {"U 5f": 81, "S 3p": 11, "Cu 3d": 2, "U 6d": 1, "the rest": 5}, "shares_of_the_highest_filled_state_percent": {"U 5f": 84, "S 3p": 14, "Cu 3d": 1, "the rest": 1}, "shares_of_the_lowest_empty_state_percent": {"U 5f": 78, "S 3p": 13, "Cu 3d": 3, "the rest": 6}}, "structure": {"cell": {"a": 14.068, "b": 3.875, "c": 7.25, "beta": 114.23}, "sites": [["Na", "4i", 0.1338, 0, 0.5652], ["Cu", "4i", 0.3166, 0, 0.0119], ["U", "2a", 0, 0, 0], ["S", "4i", 0.2101, 0, 0.1964], ["S", "4i", 0.4864, 0, 0.252]], "relaxed_in": "r²SCAN", "starting_structure": "a calculated one from the Alexandria database"}, "ground_state": {"method": "r²SCAN", "program": "our DFT code", "energy_above_hull_meV_per_atom": 8, "magnetic_order": "antiferromagnetic", "kind_of_order_is_decided_in_this_method": false}, "notes_on_the_results": {"notes": ["Part of U 6d lies far down, among the s bands, which pull its lower mark down to −13.7 eV, and can pull its centre too, which comes out at −5.50 eV, so neither is given as a value.", "The remaining notes are on the crystal's structure and ground state.", "The magnetic order is undecided, since the lowest states are too close to rank with confidence.", "The gap depends on the order: in r²SCAN and on the same k-points, another state, with a net moment of 2.0 μB per formula unit, has a gap that is 0.19 eV narrower."]}, "run_times": {"this_property": ["Our DFT code, r²SCAN single point with density of states (18 atoms, 8×8×8 k-mesh, 15×15×15 k-mesh for the density of states, spin-polarised): 20 min on 32 vCPUs (Intel Xeon)."]}}